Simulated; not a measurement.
{"formula": "MnAu4", "space_group": "C2/m", "property": "magnetic ground state among collinear orders", "method": {"name": "r²SCAN", "program": "dft", "known_error": "On metals of V to Ni other than oxides and halides in our tests, it told rightly whether a magnet has a net moment or is an antiferromagnet in 82 of 96, made strong magnets' net moments 14% too large on average, and gave moments to 13 of 22 that have no magnetic order. Its competing phases and elements may have used any of our builds. Put on one zero, their energies agreed within 0.13 meV per atom in nine of ten, but about one magnetic run in fifty ended in another state."}, "notes": ["The moments are spins alone, and a site's is that within a sphere whose radius is about 0.4 of its atom's shortest bond.", "The values with spin–orbit coupling rest on a further run, with no atom moved and the spins started along c. All the others leave it out.", "Moments that are too large can reverse the polarisation's sign, as they do in iron.", "In our tests r²SCAN made most magnetic metals' net moments too large, a few by over half. A weak moment can be several times too large, and even a large one may not be real."], "caution": "Some of these results are doubtful; see the notes after them.", "values": {"magnetic_order": "ferromagnetic", "kind_of_order_is_decided_in_this_method": true, "net_moment_μB_per_formula_unit": 4.38, "magnetisation_T": 0.59, "site_moments_μB": {"Mn": 4.29}, "spin_polarisation_at_fermi_level_percent": -17, "with_spin_orbit": {"sizes_of_spin_moments_μB": {"Mn": 4.29}, "net_spin_moment_μB_per_formula_unit": 4.43}, "without_it_on_the_same_k_points": {"sizes_of_spin_moments_μB": {"Mn": 4.3}, "net_spin_moment_μB_per_formula_unit": 4.45}, "list_of_orders": [{"order": "parallel spins", "energy_meV_per_magnetic_atom": 0}, {"order": "spins opposed in all of the Mn–Mn pairs at 4.50 Å and all at 4.97 Å", "energy_meV_per_magnetic_atom": 22}, {"order": "spins opposed in half of the Mn–Mn pairs at 4.50 Å and half at 4.97 Å", "energy_meV_per_magnetic_atom": 31}, {"order": "spins opposed in all of the Mn–Mn pairs at 4.50 Å and none at 4.97 Å", "energy_meV_per_magnetic_atom": 37}]}, "measured": ["Measured on MnAu4 (I4/m): net moment 0.82 μB/atom (at 4 K, by SQUID magnetometry, on a polycrystal).", "Measured on MnAu4 (I4/m): ordered moment 4.15 μB (for Mn, ordered alloy).", "Measured on MnAu4 (I4/m): ordered moment 4.15 μB (for Mn).", "Measured on Au4Mn (tetragonal Ni4Mo-type, I4/m): saturation moment per atom 0.82 μB (4 K, SQUID magnetometry).", "Measured on MnAu4 (Ni4Mo type, I4/m): saturation moment per atom 0.83 μB (extrapolated to 0 K)."], "structure": {"cell": {"a": 7.519, "b": 4.907, "c": 4.987, "beta": 109.83}, "sites": [["Mn", "2a", 0, 0, 0], ["Au", "4i", 0.1975, 0, 0.5989], ["Au", "4i", 0.3978, 0, 0.1935]], "relaxed_in": "r²SCAN", "starting_structure": "a calculated one from the Alexandria database"}, "ground_state": {"method": "r²SCAN", "program": "dft", "energy_above_hull_meV_per_atom": 43}, "notes_on_the_results": {"notes": ["By their coarse meshes of k-points, the list's energies can be several meV off.", "The polarisation is averaged over about 0.1 eV, and is negative since it favours the minority spin.", "The crystal lies 43 meV per atom above another structure of this formula, one from the Materials Project in space group I4/m.", "This is the lowest state found from seven collinear starts. The list's distances and energies, per Mn, are from rougher runs with fewer k-points, on the structure relaxed from parallel spins. With the two compared states relaxed and with the full k-points, the best other state lies 23 meV per Mn higher. The list leaves out further states, from +39 up."]}}